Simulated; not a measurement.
{"formula": "In5Ga", "space_group": "Cmmm", "property": "Bader charges", "method": {"name": "r²SCAN, with Bader's analysis of the density", "program": "our DFT code", "known_error": "In our tests on over 100 crystals, our DFT code's and VASP's mean charges of an element differed by 0.01 e in the median, and by about 0.3 e at most, in perchlorates, where our DFT code's match a calculation with all the electrons."}, "notes": ["A Bader charge is not an oxidation state: in a salt it's usually smaller, and in an alloy it also counts how the atoms share the space.", "Our own script averages the atoms' charges, and gives any maximum of the density on a bond between two like atoms of a non-metal or metalloid to those atoms.", "Electrons between the atoms, as in an electride, count as an atom's unless the density has a maximum there."], "structure": {"cell": {"a": 5.193, "b": 12.999, "c": 4.451}, "sites": [["In", "2a", 0, 0, 0], ["In", "4i", 0, 0.343, 0], ["In", "4j", 0, 0.1675, 0.5], ["Ga", "2c", 0.5, 0, 0.5]], "relaxed_in": "r²SCAN", "starting_structure": "a calculated one from the Alexandria database"}, "values": {"mean_charges_e": {"In": 0.03, "Ga": -0.14}, "mean_basin_volumes_Å3": {"In": 25.5, "Ga": 22.6}}, "ground_state": {"method": "r²SCAN", "program": "our DFT code", "energy_above_hull_meV_per_atom": 56, "magnetic_order": "none"}, "run_times": {"this_property": ["Our DFT code, r²SCAN single point with Bader charges (6 atoms, 560 k-points): 17 s on 4 vCPUs (AMD EPYC)."]}}